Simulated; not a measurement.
{"material": "amorphous SiO₂/largely crystalline HfO₂ with an oxide layer of 75% Tc and 25% Be", "family": "dipole layers between amorphous silica and largely crystalline hafnia", "design": {"dopant": "Be", "codopant": "Tc", "share": 75}, "added_cations_1e14_per_cm2": {"Be": 1.81, "Tc": 5.44}, "method": "Learned potentials made this structure. NEP89 quenched the two films, and PET-MAD relaxed them, and then, with every mass set to 25 u, melted the middle of the stack at 5000 K, held it at 3200 K for 4.5 ps, cooled it to 1400 K in 9 ps and then to 100 K, and relaxed it. r²SCAN at 500 eV (PAW, Γ point, dipole correction) then relaxed it for up to 12 steps, towards 0.12 eV/Å. Atoms tagged 0 stayed where the potentials put them, and those tagged 2 moved as one body. The undoped stacks' and crystalline oxides' values were calculated beforehand in the DFT code, with the same PAW files. A threshold shift is the vacuum step of a blank, which is the same stack with a layer of HfO₂, less this stack's. In trials with Tc alone, no chain of bonds joined the silica to the hafnia in 8 of 11 cells. The shift of such a cell is that of two separate faces with the oxide between them, and not of a bonded gate stack.", "check_against_measurements": "This method missed its check: for six elements, differences between mean shifts were 0.32 V off, where 0.25 was allowed and predicting no change gives 0.44. That supports a large change's direction, and not its size. The other quantities are unchecked. No measured shift was compared for Be. No measured shift was compared for Tc.", "limits": "There is no silicon channel, gate metal or fixed charge, and the layer was put at the interface by hand. The potentials have no explicit long-range electrostatics. PET-MAD's energies favour large dipoles more than r²SCAN's do, so it probably exaggerates differences between layers. The slab's free faces can set its gap. The melt's height is fixed by an assumed volume for each oxide, which the added thickness mostly repeats.", "note": "This is one small glass. Its step scatters from glass to glass by 0.6 to 1.2 V, depending on the layer, so only the mean of many is a prediction. A state's shares are as the DFT code divides it among the atoms, and another division would give other shares.", "zero_of_the_shifts": "The blank only adds HfO₂ to HfO₂, which should shift nothing, yet its vacuum step lies 0.26 ± 0.05 V from that of the stack with no layer, for an unknown cause. So the zero of these shifts is unsure by about that much, and those from the blank were mostly more negative than the measured ones.", "r2SCAN": {"vacuum_step_hafnia_less_silica_eV": -1.492, "slab_gap_eV": 1.096, "highest_filled_state_shares": {"O": 0.94, "Si": 0.0, "Hf": 0.03, "Tc": 0.01, "Be": 0.01}, "lowest_empty_state_shares": {"O": 0.48, "Si": 0.0, "Hf": 0.03, "Tc": 0.49, "Be": 0.0}, "threshold_shift_V": 0.077, "largest_force_left_eV_per_angstrom": 0.111, "dopants": {"Be": {"effective_coordination_number": 2.96, "oxygen_bond_angstrom": 1.568, "share_of_its_oxygens_on_Si": 0.0, "share_of_its_oxygens_on_Hf": 1.0}, "Tc": {"effective_coordination_number": 4.02, "oxygen_bond_angstrom": 1.729, "share_of_its_oxygens_on_Si": 0.04, "share_of_its_oxygens_on_Hf": 0.62}}, "Si_O_Si_bridges": 47, "oxygens_on_one_Si": 2, "O_O_bonds": 0}, "structure_from_the_learned_potentials": {"cell_angstrom": [10.5, 10.5, 31.0], "elements": "O O O O O Si Si O Si Si Si O Si Si O O O Si O Si Si O O Si Si Si O O O O O Si O O O O O O O O Si O O O Si O O O O O O O O Si O O O Si Si O Si Si Si O Si O Si O O O O O Hf O O O Hf O Hf O O O O O O O Hf O O O Hf Hf O O O O Hf O O O O O O Hf Hf O Hf O Hf O O Hf O O Hf Hf O O Hf O Hf O Hf O Hf O Hf O O Hf O Hf O O Hf O O O O O O O Hf Hf O O O O O O O O Tc Tc O Tc O O Be O O O O O O Tc O O O Be Tc O O O Tc", "tags": "1010110000001111001011010011000100110011101000010101110010110100101101102112222212121122122122212121111111122221112221122112111222121212212112111111111111111111111111111111111", "positions_angstrom": [[10.122, 7.448, 10.788], [6.463, 9.793, 5.138], [8.356, 5.946, 12.099], [7.145, 3.904, 5.519], [5.842, 4.864, 12.225], [9.357, 0.782, 8.919], [5.062, 9.721, 5.976], [4.737, 3.018, 6.062], [2.286, 0.317, 6.056], [1.471, 7.931, 7.325], [6.609, 5.971, 8.411], [3.157, 4.156, 7.792], [2.194, 5.359, 11.783], [9.749, 5.908, 11.244], [1.27, 8.143, 8.913], [5.031, 2.323, 13.109], [5.326, 6.929, 8.036], [5.747, 4.28, 6.254], [1.517, 9.351, 11.221], [3.699, 2.698, 7.252], [0.435, 8.733, 10.16], [3.225, 4.25, 12.408], [3.79, 0.089, 5.42], [4.75, 3.637, 12.185], [8.681, 3.822, 6.087], [6.807, 9.943, 8.405], [9.958, 9.972, 9.707], [4.106, 8.715, 11.104], [4.597, 8.189, 5.866], [6.177, 4.528, 7.804], [0.676, 4.201, 8.431], [3.779, 2.032, 9.89], [8.748, 3.639, 7.706], [8.982, 10.395, 5.199], [4.312, 5.322, 17.54], [6.767, 5.889, 9.99], [1.889, 9.407, 6.767], [8.011, 6.479, 7.69], [9.745, 2.206, 9.627], [7.722, 0.713, 8.882], [2.147, 4.212, 9.063], [4.516, 2.015, 8.471], [5.105, 0.332, 14.726], [9.978, 0.842, 7.415], [9.97, 1.032, 5.799], [5.452, 10.163, 7.515], [8.366, 7.775, 5.376], [2.35, 2.814, 9.865], [2.732, 6.909, 7.072], [3.407, 0.519, 10.237], [0.962, 0.732, 5.191], [8.678, 1.236, 17.367], [4.8, 2.95, 10.728], [3.032, 9.911, 11.353], [9.45, 2.54, 5.44], [2.49, 1.681, 6.929], [6.296, 7.573, 11.917], [7.912, 9.303, 5.717], [5.716, 8.946, 11.25], [6.419, 9.163, 9.784], [9.066, 6.73, 6.431], [6.794, 6.052, 11.599], [4.341, 6.862, 6.727], [4.889, 5.607, 5.822], [4.878, 0.668, 13.192], [9.337, 5.275, 5.749], [9.735, 3.706, 8.983], [5.876, 10.294, 12.186], [0.046, 7.358, 6.761], [2.397, 5.405, 10.154], [9.374, 4.856, 10.058], [7.828, 9.237, 7.351], [9.641, 9.356, 24.322], [9.609, 6.23, 21.953], [1.188, 7.957, 21.233], [0.254, 0.606, 24.043], [6.973, 7.605, 25.413], [5.821, 2.356, 25.852], [4.382, 2.354, 24.333], [3.013, 9.347, 25.795], [9.419, 9.362, 22.154], [0.569, 5.856, 25.858], [9.507, 2.044, 22.168], [5.822, 5.859, 25.852], [5.025, 4.051, 20.448], [5.607, 1.66, 17.779], [6.974, 4.106, 25.418], [3.012, 5.85, 25.806], [1.069, 0.143, 21.172], [0.255, 4.104, 24.046], [9.639, 2.356, 24.325], [3.06, 7.488, 21.653], [2.976, 0.604, 23.847], [5.502, 4.104, 24.036], [3.013, 2.346, 25.811], [1.614, 5.564, 22.229], [9.64, 5.856, 24.321], [4.134, 2.362, 22.251], [0.57, 2.353, 25.862], [6.919, 2.796, 22.136], [3.844, 8.12, 19.899], [1.823, 8.492, 14.706], [7.222, 5.488, 21.48], [4.425, 0.762, 16.539], [2.274, 5.487, 17.97], [0.752, 9.708, 18.443], [2.839, 9.219, 18.388], [5.503, 7.602, 24.027], [4.384, 5.852, 24.332], [2.979, 7.592, 23.847], [8.26, 2.36, 25.79], [7.996, 7.708, 21.625], [2.45, 5.353, 20.023], [4.208, 5.881, 22.206], [1.722, 7.601, 25.432], [1.72, 4.101, 25.438], [8.229, 4.106, 23.833], [6.834, 9.331, 21.939], [7.2, 1.266, 18.754], [8.229, 0.61, 23.833], [6.97, 0.606, 25.416], [8.93, 0.751, 20.008], [2.986, 0.778, 21.636], [8.261, 9.356, 25.783], [3.197, 4.143, 21.681], [1.989, 2.557, 21.031], [5.438, 9.447, 20.376], [2.977, 4.093, 23.854], [0.571, 9.354, 25.859], [4.386, 9.352, 24.324], [6.343, 0.892, 20.597], [1.722, 0.602, 25.434], [9.802, 7.107, 15.051], [0.257, 7.606, 24.038], [7.995, 0.593, 21.794], [5.822, 9.356, 25.846], [8.261, 5.86, 25.785], [10.419, 4.085, 20.504], [8.232, 7.604, 23.831], [0.302, 6.391, 19.297], [4.41, 7.81, 14.496], [5.5, 0.606, 24.031], [0.131, 1.884, 20.504], [7.794, 8.072, 18.52], [2.618, 0.83, 17.328], [8.127, 6.469, 17.268], [0.567, 5.27, 12.02], [0.422, 1.688, 18.455], [6.719, 3.961, 17.012], [2.289, 7.493, 17.688], [8.798, 4.6, 15.206], [0.304, 0.281, 15.917], [9.38, 5.879, 16.11], [10.124, 0.123, 17.417], [2.176, 3.552, 17.755], [6.687, 3.952, 20.921], [0.302, 5.371, 16.956], [9.033, 9.2, 17.294], [1.835, 2.096, 17.801], [4.358, 2.968, 15.835], [4.416, 9.438, 17.282], [3.356, 0.169, 12.76], [9.035, 8.103, 19.969], [7.586, 3.36, 19.557], [3.748, 0.159, 19.921], [2.854, 7.232, 14.33], [6.539, 7.622, 20.082], [5.558, 5.321, 14.999], [6.736, 9.767, 18.672], [0.317, 9.245, 21.352], [0.437, 5.717, 20.843], [2.609, 6.744, 12.558], [2.588, 5.92, 15.402], [4.022, 9.334, 22.157], [5.229, 4.372, 16.35]]}, "structure_after_r2SCAN": {"cell_angstrom": [10.5, 10.5, 31.0], "elements": "O O O O O Si Si O Si Si Si O Si Si O O O Si O Si Si O O Si Si Si O O O O O Si O O O O O O O O Si O O O Si O O O O O O O O Si O O O Si Si O Si Si Si O Si O Si O O O O O Hf O O O Hf O Hf O O O O O O O Hf O O O Hf Hf O O O O Hf O O O O O O Hf Hf O Hf O Hf O O Hf O O Hf Hf O O Hf O Hf O Hf O Hf O Hf O O Hf O Hf O O Hf O O O O O O O Hf Hf O O O O O O O O Tc Tc O Tc O O Be O O O O O O Tc O O O Be Tc O O O Tc", "tags": "1010110000001111001011010011000100110011101000010101110010110100101101102112222212121122122122212121111111122221112221122112111222121212212112111111111111111111111111111111111", "positions_angstrom": [[10.108, 7.438, 10.785], [6.463, 9.793, 5.138], [8.347, 5.916, 12.095], [7.145, 3.904, 5.519], [5.817, 4.846, 12.23], [9.359, 0.777, 8.919], [5.062, 9.721, 5.976], [4.737, 3.018, 6.062], [2.286, 0.317, 6.056], [1.471, 7.931, 7.325], [6.609, 5.971, 8.411], [3.157, 4.156, 7.792], [2.196, 5.331, 11.773], [9.742, 5.897, 11.237], [1.265, 8.136, 8.913], [5.012, 2.304, 13.169], [5.326, 6.929, 8.036], [5.747, 4.28, 6.254], [1.51, 9.328, 11.226], [3.699, 2.698, 7.252], [0.426, 8.722, 10.159], [3.208, 4.209, 12.406], [3.79, 0.089, 5.42], [4.739, 3.598, 12.208], [8.681, 3.822, 6.087], [6.807, 9.943, 8.405], [9.955, 9.963, 9.701], [4.104, 8.709, 11.107], [4.597, 8.189, 5.866], [6.177, 4.528, 7.804], [0.676, 4.201, 8.431], [3.766, 2.005, 9.886], [8.748, 3.639, 7.706], [8.982, 10.395, 5.199], [4.513, 5.132, 17.702], [6.759, 5.867, 9.989], [1.889, 9.407, 6.767], [8.011, 6.479, 7.69], [9.751, 2.201, 9.626], [7.723, 0.712, 8.881], [2.147, 4.205, 9.058], [4.516, 2.015, 8.471], [5.094, 0.236, 14.728], [9.978, 0.842, 7.415], [9.97, 1.032, 5.799], [5.452, 10.163, 7.515], [8.366, 7.775, 5.376], [2.35, 2.806, 9.856], [2.732, 6.909, 7.072], [3.37, 0.493, 10.204], [0.962, 0.732, 5.191], [9.105, 0.798, 17.583], [4.792, 2.869, 10.772], [3.02, 9.898, 11.342], [9.45, 2.54, 5.44], [2.49, 1.681, 6.929], [6.302, 7.559, 11.895], [7.912, 9.303, 5.717], [5.715, 8.939, 11.249], [6.417, 9.168, 9.786], [9.066, 6.73, 6.431], [6.785, 6.03, 11.597], [4.341, 6.862, 6.727], [4.889, 5.607, 5.822], [4.863, 0.644, 13.211], [9.337, 5.275, 5.749], [9.735, 3.699, 8.98], [5.866, 10.286, 12.192], [0.046, 7.358, 6.761], [2.417, 5.391, 10.151], [9.368, 4.851, 10.048], [7.828, 9.237, 7.351], [10.077, 8.785, 24.541], [10.049, 5.709, 22.188], [1.602, 7.362, 21.448], [0.69, 0.035, 24.261], [7.408, 7.035, 25.632], [6.257, 1.785, 26.071], [4.818, 1.783, 24.552], [3.449, 8.776, 26.014], [9.871, 8.791, 22.358], [1.005, 5.285, 26.077], [9.9, 1.491, 22.367], [6.258, 5.288, 26.071], [5.428, 3.506, 20.631], [6.167, 1.173, 17.803], [7.409, 3.536, 25.637], [3.448, 5.28, 26.025], [1.525, -0.418, 21.438], [0.69, 3.533, 24.264], [10.074, 1.785, 24.544], [3.501, 6.915, 21.8], [3.412, 0.033, 24.066], [5.938, 3.533, 24.255], [3.449, 1.776, 26.03], [2.036, 4.948, 22.494], [10.076, 5.285, 24.54], [4.579, 1.816, 22.471], [1.005, 1.782, 26.081], [7.282, 2.32, 22.332], [4.27, 7.65, 20.067], [2.184, 8.349, 14.871], [7.657, 4.969, 21.634], [4.749, 0.487, 16.662], [2.479, 5.225, 18.237], [1.233, 9.386, 18.72], [3.301, 8.877, 18.558], [5.939, 7.031, 24.246], [4.82, 5.281, 24.551], [3.415, 7.021, 24.065], [8.696, 1.789, 26.009], [8.419, 7.128, 21.819], [2.847, 5.049, 20.329], [4.645, 5.32, 22.417], [2.157, 7.03, 25.65], [2.156, 3.53, 25.657], [8.665, 3.535, 24.052], [7.278, 8.758, 22.176], [7.603, 0.712, 18.948], [8.665, 0.039, 24.052], [7.406, 0.036, 25.634], [9.398, 0.152, 20.197], [3.439, 0.224, 21.864], [8.696, 8.786, 26.002], [3.642, 3.579, 21.924], [2.437, 2.01, 21.242], [5.886, 8.901, 20.624], [3.413, 3.523, 24.073], [1.006, 8.783, 26.078], [4.822, 8.781, 24.543], [6.817, 0.344, 20.827], [2.158, 0.031, 25.652], [9.963, 6.697, 14.932], [0.693, 7.036, 24.256], [8.472, -0.009, 21.996], [6.258, 8.785, 26.064], [8.697, 5.289, 26.004], [10.912, 3.534, 20.858], [8.667, 7.033, 24.049], [0.683, 5.7, 19.478], [4.727, 7.59, 14.332], [5.936, 0.035, 24.25], [0.573, 1.306, 20.741], [8.22, 7.579, 18.717], [3.057, 0.606, 17.658], [8.492, 6.107, 17.31], [0.571, 5.258, 11.999], [0.78, 1.334, 18.704], [6.919, 3.773, 17.383], [2.602, 7.2, 17.878], [9.15, 4.146, 15.365], [0.76, -0.118, 16.204], [9.703, 5.535, 16.11], [10.545, -0.298, 17.681], [2.399, 3.295, 18.055], [7.101, 3.428, 21.088], [0.698, 5.207, 16.912], [9.5, 8.746, 17.57], [2.172, 1.811, 18.072], [4.642, 2.708, 16.159], [4.741, 9.118, 17.302], [3.347, 0.169, 12.742], [9.461, 7.524, 20.169], [8.017, 2.79, 19.761], [4.238, -0.325, 20.149], [3.133, 7.091, 14.302], [6.966, 7.087, 20.281], [5.867, 5.028, 15.208], [7.105, 9.234, 18.866], [0.761, 8.674, 21.565], [0.888, 5.174, 21.114], [2.643, 6.711, 12.556], [2.944, 5.723, 15.287], [4.46, 8.778, 22.366], [5.485, 4.155, 16.595]]}, "run_times": ["melt and quench of 2 cells with the learned potential PET-MAD, 64 runs (175 atoms): 2,237 to 7,540 s each on 4 vCPUs (AMD EPYC, Intel Xeon).", "r²SCAN relaxation, 126 runs (175 atoms): 213 to 1,659 s each on 16 vCPUs (AMD EPYC, Intel Xeon).", "HSE06 single point, 3 runs (175 atoms): 982 to 1,616 s each on 16 vCPUs (AMD EPYC, Intel Xeon)."]}